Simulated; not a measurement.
{"formula": "OsSi", "space_group": "P2_13", "property": "lattice thermal conductivity", "of": {"temperature_K": 300}, "method": {"name": "the phonons' Boltzmann equation with three-phonon, four-phonon and isotope scattering, and wave-like tunnelling between branches, on forces from r²SCAN", "program": "The DFT code, phono3py 4.13 and FourPhonon 1.3, with our own scripts for the force constants", "known_error": "In our test of r²SCAN near 300 K on 44 crystals that are bonded in three dimensions, it lay typically 13% above single crystals' measured values and 50% above polycrystals', and one in ten was off by a factor of 2."}, "notes": ["The conductivity is a mean over directions, for the perfect lattice as it is at 0 K, whether or not that survives to this temperature.", "The force constants were fitted to the forces in 108 randomly displaced supercells, with Born charges found by perturbation theory with r²SCAN.", "The strongest bonds set the cubic forces' share, which says little of a loosely held atom.", "The carriers' medians are weighted by the heat that each mode carries, and that of the free path needn't be the product of the other two. These medians follow whichever modes still carry the heat, so more scattering can raise them.", "Branches are counted from the lowest at each wavevector.", "The phonons' mesh has 1,331 wavevectors, and a listed mode's share of the heat is that of all its equivalent wavevectors together. The modes nearest Γ also stand for the longer waves that the mesh misses, so their shares, and those of the lowest frequencies, depend on the mesh.", "The grains' walls are taken to scatter every phonon.", "Wavevectors q are in the reciprocal axes of the conventional cell.", "The values leave out spin–orbit coupling.", "The remaining notes are on the crystal's structure and ground state.", "In an intermetallic compound, boride, carbide or silicide of a transition metal, the gap in r²SCAN can be too wide as well as too narrow.", "With spin–orbit coupling a gap in r²SCAN is usually too narrow, so it needn't be nearer the real one than the gap without."], "structure": {"cell": {"a": 4.758}, "sites": [["Os", "4a", 0.1264, 0.1264, 0.1264], ["Si", "4a", 0.4145, 0.4145, 0.4145]], "relaxed_in": "r²SCAN", "starting_structure": "a measured one from the Crystallography Open Database"}, "values": {"conductivity_W_per_m_K": 17, "isotopically_pure_conductivity_W_per_m_K": 17, "conductivity_in_100_nm_grains_W_per_m_K": 10, "frequency_below_which_heat_is_carried_in_100_nm_grains_cm-1": {"50%": 87, "90%": 175}, "percent_of_heat_by_the_lowest_three_branches_in_100_nm_grains": 62, "lattice_thermal_diffusivity_mm2_per_s": 6.4, "isochoric_heat_capacity_MJ_per_m3_K": 2.66, "heat_carriers": {"median_free_path_nm": 50, "median_speed_km_per_s": 2.5, "median_lifetime_ps": 19, "percent_of_heat_capacity_that_carries_half_the_heat": 2.5}, "frequency_below_which_heat_is_carried_cm-1": {"50%": 73, "90%": 159}, "percent_of_heat_by_frequency_cm-1": {"0 to 40": 18, "40 to 60": 16, "60 to 80": 24, "80 to 100": 12, "100 to 120": 7, "120 to 140": 6, "140 to 160": 7, "160 to 180": 4, "180 to 200": 3, "over 200": 2}, "percent_of_heat_by_branch": {"1": 26, "2": 24, "3": 23, "4": 4, "5": 5, "6": 3, "7 to 24": 14}, "modes_that_carry_the_most_heat": [{"branch": 3, "at": "q = (1/11, 1/11, 0)", "equivalent_wavevectors": 12, "frequency_cm-1": 48, "speed_km_per_s": 5.0, "lifetime_ps": 49, "percent_of_heat": 4.0}, {"branch": 3, "at": "q = (1/11, 0, 0)", "equivalent_wavevectors": 6, "frequency_cm-1": 28, "speed_km_per_s": 4.3, "lifetime_ps": 100, "percent_of_heat": 3.6}, {"branch": 2, "at": "q = (1/11, 0, 0)", "equivalent_wavevectors": 6, "frequency_cm-1": 22, "speed_km_per_s": 3.5, "lifetime_ps": 140, "percent_of_heat": 3.1}, {"branch": 1, "at": "q = (1/11, 0, 0)", "equivalent_wavevectors": 6, "frequency_cm-1": 22, "speed_km_per_s": 3.4, "lifetime_ps": 120, "percent_of_heat": 2.8}, {"branch": 2, "at": "q = (1/11, 1/11, 0)", "equivalent_wavevectors": 12, "frequency_cm-1": 32, "speed_km_per_s": 3.4, "lifetime_ps": 68, "percent_of_heat": 2.6}, {"branch": 3, "at": "q = (2/11, 1/11, 1/11)", "equivalent_wavevectors": 24, "frequency_cm-1": 80, "speed_km_per_s": 4.4, "lifetime_ps": 24, "percent_of_heat": 2.2}, {"branch": 3, "at": "q = (1/11, 1/11, 1/11)", "equivalent_wavevectors": 8, "frequency_cm-1": 61, "speed_km_per_s": 5.1, "lifetime_ps": 39, "percent_of_heat": 1.9}, {"branch": 2, "at": "q = (2/11, 1/11, 1/11)", "equivalent_wavevectors": 24, "frequency_cm-1": 46, "speed_km_per_s": 3.1, "lifetime_ps": 32, "percent_of_heat": 1.5}], "heat_capacity_weighted_anharmonic_linewidth_percent_of_frequency": 0.5, "cubic_forces_at_classical_thermal_displacements_percent_of_harmonic": 12, "four_phonon_percent_of_heat_carrying_phonons_scattering": 5, "tunnelling_percent_of_conductivity": 0}, "ground_state": {"method": "r²SCAN", "program": "dft", "energy_above_hull_meV_per_atom": 0, "magnetic_order": "none"}, "notes_on_the_results": {"notes": ["The conductivity would be 6% higher without four-phonon scattering, and 2% lower in the relaxation-time approximation.", "Our own correction for the longest sound waves, which phono3py's mesh samples poorly, gives 8% of the conductivity.", "By the fitted force constants, the lowest optical mode at Γ is 124 cm⁻¹, with 99% of its kinetic energy on Os; and the lowest mode of the waves that double the cell, at M, is 79 cm⁻¹, with 91% of its kinetic energy on Os. A mode can be low because its atoms are heavy, so these shares needn't show which atom is held most loosely.", "A separate calculation of its harmonic spectrum, by frozen waves, found no imaginary mode at its own wavevectors."]}, "run_times": {"this_property": ["Drawing of randomly displaced supercells: 1 s on 4 vCPUs (AMD EPYC).", "r²SCAN single point, 34 runs: from 8 s (40 atoms, 16 k-points) to 15 s (24 atoms, 60 k-points) on 16 vCPUs (AMD EPYC), summing to 6.1 min.", "r²SCAN single point, 78 runs: from 11 s (24 atoms, 18 k-points) to 32 s (40 atoms, 12 k-points) on 4 vCPUs (AMD EPYC), summing to 27 min.", "r²SCAN DFPT permittivity and Born charges with their ground state (8 atoms, 432 k-points, further k-points of its own for the field's response): 13 s on 16 vCPUs (AMD EPYC).", "phono3py and FourPhonon, phonon Boltzmann transport with three-phonon scattering and randomly sampled four-phonon processes, after a fit of force constants to given forces (8 atoms, 1,331 three-phonon q-points): 96 s on 16 vCPUs (AMD EPYC).", "Together these used 3.9 vCPU-hours."]}}